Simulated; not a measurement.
{"formula": "Y2Co2Te", "space_group": "P6_3/mmc", "property": "orbital make-up of the electronic states", "method": {"name": "r²SCAN, with Löwdin's projections of the states", "program": "our DFT code", "known_error": "In our tests on 61 crystals, our DFT code and VASP agreed within 0.05 eV on a centre and 1 point on a share nine times in ten, but another choice of orbitals often changes a share by 10 to 60% of itself, and typically moves a centre by 0.1 eV, or by 0.3 for an early metal's d and 0.7 for a metal's p."}, "notes": ["Our DFT code projects the states on free atoms' orbitals, made orthogonal by Löwdin's method, and our own script averages over energy, so counts and shares are approximate.", "A shell's centre is the mean energy of the middle 80% of its filled states, over all its element's atoms, and its marks are the means around their 10% and 90% points. Its count includes its share of the bonds, so a formally empty shell has one too.", "Energies are from the Fermi level, and states are counted down to −12 eV, or −17 for Y 4d, Te 5s and Te 5p. A shell may have gaps between its marks, so its centre is a mean and needn't be a level. Weight in a distant band can pull a mark far out, and the centre too.", "Densities of states are of both spins, and are converged to about 5%, except beside narrow peaks and in dips. Those at the Fermi level are averaged over about 0.1 eV, so beside a steep edge they take in its tail.", "The rest of the states lies in shells that aren't named, such as most elements' outer s, or in no orbital, as between the atoms. Most metals' empty p shells aren't projected on, so their neighbours' counts and shares take in part of that weight.", "The d shell of Y is wide enough to take in part of the neighbours' states, so its weight in the filled states and at the Fermi level can be too high.", "These states are calculated without spin–orbit coupling, which would split Te 5p.", "The remaining notes are on the crystal's structure and ground state.", "r²SCAN can give a metal moments that are too large, or that the real one lacks, and can choose the wrong order."], "caution": "The crystal's structure or ground state is in some doubt; see the notes after the results.", "values": {"filled_shells": {"Y 4d": {"electrons_per_atom": 2.1, "centre_eV": -2.58, "lower_mark_eV": -5.7, "upper_mark_eV": -0.7}, "Co 3d": {"electrons_per_atom": 7.8, "centre_eV": -2.47, "lower_mark_eV": -3.9, "upper_mark_eV": -1.2}, "Te 5s": {"electrons_per_atom": 1.7, "centre_eV": -11.76, "lower_mark_eV": -12.2, "upper_mark_eV": -10.4}, "Te 5p": {"electrons_per_atom": 4.6, "centre_eV": -3.33, "lower_mark_eV": -4.8, "upper_mark_eV": -1.7}}, "states_at_the_fermi_level_per_eV_per_atom": 0.36, "mean_states_per_eV_per_atom_in_ranges_from_the_fermi_level": {"−1.5 to 0 eV": 0.6, "−0.3 to 0 eV": 0.28, "0 to 0.3 eV": 0.47, "0 to 1.5 eV": 0.91}, "shares_at_the_fermi_level_percent": {"Y 4d": 53, "Co 3d": 24, "Te 5p": 3, "the rest": 20}, "states_at_the_fermi_level_per_eV_per_atom_of_its_element": {"Y 4d": 0.48, "Co 3d": 0.22, "Te 5s": 0.006, "Te 5p": 0.054}}, "structure": {"cell": {"a": 3.988, "c": 16.23}, "sites": [["Y", "4e", 0, 0, 0.1169], ["Co", "4f", "1/3", "2/3", 0.5055], ["Te", "2c", "1/3", "2/3", 0.25]], "relaxed_in": "r²SCAN", "starting_structure": "a calculated one, made by putting other elements into a structure from the Materials Project or the Crystallography Open Database and relaxing it with the learned potential PET-OMat"}, "ground_state": {"method": "r²SCAN", "program": "our DFT code", "energy_above_hull_meV_per_atom": 0, "magnetic_order": "antiferromagnetic", "kind_of_order_is_decided_in_this_method": false}, "notes_on_the_results": {"notes": ["Within 1.5 eV of the Fermi level the density of states, per eV and atom and averaged over about 0.1 eV, is highest (1.38) at the lower end of that range. Within 1.5 eV of the Fermi level it is lowest (0.24) at −0.15 eV.", "The remaining notes are on the crystal's structure and ground state.", "The magnetic order is undecided, since the lowest states are too close to rank with confidence."]}, "run_times": {"this_property": ["Our DFT code, r²SCAN single point with density of states (10 atoms, 300 k-points, 1,444-point k-mesh for the density of states, spin-polarised): 44 s on 16 vCPUs (AMD EPYC)."]}}